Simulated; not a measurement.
{"series": "Competing phases: rutile TiO₂ with n times 1 Bi for Ti and 1 Ta for Ti, in the lowest arrangement found, stress-free", "what_changes": "the share", "about": "These values are gathered from the members' own records, and the series may have further members that aren't given here. A pair of members is compared in the methods that have both. The methods disagree on it if two put it in opposite orders, each by more than any stated margin, and it's otherwise too close to tell if one is within that margin. Signs are counted likewise. A percentage is null where the mean size is within the margin. Agreement between methods doesn't show that they're right.", "quantities": [{"quantity": "the anatase phase's energy over the rutile one's, in meV per formula unit", "methods_and_checks": [{"for": ["n = 0"], "about": "DFT in VASP at 0 K, in small ordered cells, from structures that the learned potential PET-MAD proposed. Each functional has its own relaxations, but for HSE06, which is on the r²SCAN+rVV10 structures. Of the checks against measurements that bear on such cells, r²SCAN+rVV10 passed none and missed 1, as the members' records say. Every method here puts undoped anatase, brookite and α-PbO₂-type TiO₂ below rutile, though all three are measured to lie above it."}, {"for": ["n = 1 in 16 formula units, Ti₁₄BiTaO₃₂", "n = 1 in 8 formula units, Ti₆BiTaO₁₆"], "about": "DFT in VASP at 0 K, in small ordered cells, from structures that the learned potential PET-MAD proposed. Each functional has its own relaxations, but for HSE06, which is on the r²SCAN+rVV10 structures. Of the checks against measurements that bear on such cells, r²SCAN+rVV10 passed none and missed 1, as the members' records say. A doped cell is one arrangement in one shape of cell, either of which can decide the sign of a change. Every method here puts undoped anatase, brookite and α-PbO₂-type TiO₂ below rutile, though all three are measured to lie above it."}], "members": [{"member": "n = 0", "r²SCAN+rVV10": -4.3, "PBEsol": -62.8, "LDA": -34.6, "HSE06": -91.3}, {"member": "n = 1 in 16 formula units, Ti₁₄BiTaO₃₂", "r²SCAN+rVV10": 20.2, "PBEsol": -41.0, "LDA": -7.7, "HSE06": -78.3}, {"member": "n = 1 in 8 formula units, Ti₆BiTaO₁₆", "note": "As the cell repeats, its added Bi and Ta atoms form endless rows of sites under 4.7 Å apart.", "r²SCAN+rVV10": -27.8, "PBEsol": -76.8, "LDA": -53.6, "HSE06": -120.3}], "agreement": {"margin": 1.5, "all methods": {"on_each_member's_sign": {"agree": 2, "disagree": 1}, "on_each_pair's_order": {"agree": 3, "disagree": 0}}, "PBEsol against r²SCAN+rVV10": {"on_each_member's_sign": {"agree": 2, "disagree": 1}, "on_each_pair's_order": {"agree": 3, "disagree": 0}, "mean_difference": -56.2, "mean_absolute_difference_as_percent_of_the_mean_size": 322.6, "mean_absolute_difference_in_changes_between_members_as_percent_of_their_mean_size": 25.4}, "LDA against r²SCAN+rVV10": {"on_each_member's_sign": {"agree": 2, "disagree": 1}, "on_each_pair's_order": {"agree": 3, "disagree": 0}, "mean_difference": -28.0, "mean_absolute_difference_as_percent_of_the_mean_size": 160.6, "mean_absolute_difference_in_changes_between_members_as_percent_of_their_mean_size": 9.4}, "HSE06 against r²SCAN+rVV10": {"on_each_member's_sign": {"agree": 2, "disagree": 1}, "on_each_pair's_order": {"agree": 3, "disagree": 0}, "mean_difference": -92.7, "mean_absolute_difference_as_percent_of_the_mean_size": 531.5, "mean_absolute_difference_in_changes_between_members_as_percent_of_their_mean_size": 24.0}}}, {"quantity": "the α-PbO₂-type phase's energy over the rutile one's, in meV per formula unit", "methods_and_checks": [{"for": ["n = 0"], "about": "DFT in VASP at 0 K, in small ordered cells, from structures that the learned potential PET-MAD proposed. Each functional has its own relaxations, but for HSE06, which is on the r²SCAN+rVV10 structures. Of the checks against measurements that bear on such cells, r²SCAN+rVV10 passed none and missed 1, as the members' records say. Every method here puts undoped anatase, brookite and α-PbO₂-type TiO₂ below rutile, though all three are measured to lie above it."}, {"for": ["n = 1 in 16 formula units, Ti₁₄BiTaO₃₂", "n = 1 in 8 formula units, Ti₆BiTaO₁₆"], "about": "DFT in VASP at 0 K, in small ordered cells, from structures that the learned potential PET-MAD proposed. Each functional has its own relaxations, but for HSE06, which is on the r²SCAN+rVV10 structures. Of the checks against measurements that bear on such cells, r²SCAN+rVV10 passed none and missed 1, as the members' records say. A doped cell is one arrangement in one shape of cell, either of which can decide the sign of a change. Every method here puts undoped anatase, brookite and α-PbO₂-type TiO₂ below rutile, though all three are measured to lie above it."}], "members": [{"member": "n = 0", "r²SCAN+rVV10": -26.6, "PBEsol": -22.4, "LDA": -28.5, "HSE06": -6.2}, {"member": "n = 1 in 16 formula units, Ti₁₄BiTaO₃₂", "note": "The α-PbO₂-type cell ends in another form in the LDA than in r²SCAN+rVV10 and PBEsol, so their values are for different structures, in which some distances differ by about 0.7 Å or more, even at one volume. The α-PbO₂-type cell is partly rebuilt, since in the LDA its framework has 3 bonds that the ideal phase lacks.", "r²SCAN+rVV10": -49.4, "PBEsol": -40.3, "LDA": -52.3, "HSE06": -31.7}, {"member": "n = 1 in 8 formula units, Ti₆BiTaO₁₆", "note": "As the cell repeats, its added Bi and Ta atoms form endless rows of sites under 4.7 Å apart. The α-PbO₂-type cell ends in another form in r²SCAN+rVV10 than in PBEsol and the LDA, so their values are for different structures, in which some distances differ by about 0.7 Å or more, even at one volume. The α-PbO₂-type cell is partly rebuilt, since in r²SCAN+rVV10 its framework has 3 bonds that the ideal phase lacks. The α-PbO₂-type cell is partly rebuilt, since in PBEsol and the LDA its framework has 4 bonds that the ideal phase lacks.", "r²SCAN+rVV10": -95.3, "PBEsol": -74.3, "LDA": -119.8, "HSE06": -55.2}], "agreement": {"margin": 1.5, "all methods": {"on_each_member's_sign": {"agree": 3, "disagree": 0}, "on_each_pair's_order": {"agree": 3, "disagree": 0}}, "PBEsol against r²SCAN+rVV10": {"on_each_member's_sign": {"agree": 3, "disagree": 0}, "on_each_pair's_order": {"agree": 3, "disagree": 0}, "mean_difference": 11.4, "mean_absolute_difference_as_percent_of_the_mean_size": 20.0, "mean_absolute_difference_in_changes_between_members_as_percent_of_their_mean_size": 24.5}, "LDA against r²SCAN+rVV10": {"on_each_member's_sign": {"agree": 3, "disagree": 0}, "on_each_pair's_order": {"agree": 3, "disagree": 0}, "mean_difference": -9.77, "mean_absolute_difference_as_percent_of_the_mean_size": 17.1, "mean_absolute_difference_in_changes_between_members_as_percent_of_their_mean_size": 32.9}, "HSE06 against r²SCAN+rVV10": {"on_each_member's_sign": {"agree": 3, "disagree": 0}, "on_each_pair's_order": {"agree": 3, "disagree": 0}, "mean_difference": 26.1, "mean_absolute_difference_as_percent_of_the_mean_size": 45.7, "mean_absolute_difference_in_changes_between_members_as_percent_of_their_mean_size": 32.6}}}]}